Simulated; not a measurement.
{"kind": "a ferroelectric domain wall's energy and its barrier to moving", "material": "AlN", "phase": "wurtzite (P6₃mc), whose non-polar parent has flat hexagonal layers. That phase is assumed, and needn't be the stable one, nor switch in practice", "condition": "a bulk crystal strained across its polar axis, by +4% in both directions, with c relaxed, as in a film", "wall": "180° wall on (31-40), an IDB* with a kink every 3½ cells, whose step moves those kinks", "method": "Plane-wave PAW DFT at 0 K, with no applied field and no zero-point energy, in our DFT code, whose builds are named with the runs below. The main method is r²SCAN+rVV10, on whose forces the structures were relaxed. The periodic cell has 140 sites and two walls, and is 27 Å long. Its first two vectors are the single domain's, and its third was free, under that domain's own stress, so that the energies are enthalpies. The two domains were joined at a plane and relaxed, from 3 starts. The learned potential PET-MAD then relaxed 15 shaken or shifted copies of one wall, and DFT tried 2 of the other forms that it found. The step is a climbing elastic band of 7 images, on which one wall moves by 0.78 Å to its next like place, everywhere at once. PET-MAD relaxed 4 starting paths, and DFT 1 of them, with steps that the potential proposed. All that was done again in r²SCAN and PBEsol, each from its own relaxed crystal. The values in LDA and HSE06 are single points on the main method's structures, stretched to each one's own lattice, which tend to agree better than separate relaxations would. Our DFT code's energies are on a 4×2×1 k-mesh through Γ, where the relaxations had it shifted, at a cutoff of 540 eV (510 in HSE06). Its search for lower electronic states was on for each of those points, which were closed shells, without spin. A real wall moves far more easily, by small nuclei and with the help of heat.", "numerical_checks": "In a few early wurtzites and PbTiO₃, VASP's wall energies and barriers on the same structures lay within 3% of these. In 19 walls a search three times as wide changed no energy by over 0.1%, and lowered no barrier by over 3.4 mJ/m² (7%). In short cells of 17 wurtzites and PbTiO₃ the RPA's wall energies lay 3 to 14% over r²SCAN's, and its barriers within 9%. In AgI, CuI and CuBr its energies were 25 to 290% higher, and its barriers up to 41%. In nine fluorites its energies lay within 3%, but for the Pbca wall's, which were about 10 mJ/m² (35 to 71%) lower, and its barriers were up to 54% higher. In longer cells GaN's values moved by under 1%, and the energy and barrier of PbTiO₃'s 90° wall by 1.5 and 11%.", "series": ["The 180° wall on (31-40), an IDB* with a kink every 3½ cells, whose step moves those kinks, in bulk AlN that is strained across its polar axis, changing the biaxial strain"], "lab_check": "No measured barrier or binding energy was found, nor any directly measured wall energy, so those are unchecked. The main method met five of six marks on walls' structure and gap, which were set beforehand. At GaN's (10-10) wall one domain's Ga layers lie 7.5 pm along c from the other's N layers, against a measured 8 ± 1 (7% less), and the wall expands by 4.7 pm, against 0 ± 4, which is the miss (1.7% of the planes' spacing; Labat et al., doi:10.1021/acsnano.5b03857). That plane is lower than (11-20), as is seen. The gap there is unchanged within 0.4%, where luminescence suggests a fall of 0.55% (arXiv:1607.04036). That met its mark only barely, so small changes of a gap shouldn't be trusted. In GaN with 31% Sc, the steps between facing columns are 2% larger for the metals, and 15% smaller for N, than those imaged in a film that its authors modelled at that share (arXiv:2312.08645).", "wall_energy_mJ_per_m2": {"r²SCAN+rVV10": 230.7, "r²SCAN": 221.6, "PBEsol": 223.0, "LDA": 234.7, "HSE06": 224.3}, "barrier_to_one_step_mJ_per_m2": {"r²SCAN+rVV10": 94.4, "r²SCAN": 95.9, "PBEsol": 82.8, "LDA": 86.1, "HSE06": 93.0}, "agreement": "The methods agree on the sign of the wall's energy, and span 6% of the largest value. The methods agree on the sign of the barrier, and span 14% of the largest value.", "frame": "The wall lies in the xy plane, with the domain A above it and B below, and a step moves it upwards, so that B grows. From the non-polar parent, A's cations are shifted against its anions towards +x, and B's towards −x, and at a 90° wall both towards +z as well. A row is a line of atoms along x.", "in_r²SCAN+rVV10": {"single_domain": {"lattice_Å": {"a": 3.228, "c": 4.846}, "tensile_stress_GPa": {"a": 16.4, "c": 0.0}, "change_of_polarisation_as_the_wall_passes_by_Berry_phases_µC_per_cm2": 232.2}, "expansion_across_the_wall_pm": 4, "offset_of_A's_cation_lattice_from_B's_along_x_and_y_pm": [62, 0], "rows_across_the_wall": {"columns": "element, height above the wall (Å), shift along x (Å) from the middle of its three anions in the basal plane and the two along c", "rows": ["Al -6.3 -0.517", "Al -6.1 -0.517", "Al -5.6 -0.517", "Al -5.3 -0.516", "Al -4.8 -0.518", "Al -4.5 -0.516", "Al -4.0 -0.519", "Al -3.7 -0.517", "Al -3.2 -0.519", "Al -3.0 -0.516", "Al -2.5 -0.518", "Al -2.2 -0.515", "Al -1.7 -0.416", "Al -1.4 -0.516", "Al -0.9 -0.416", "Al -0.6 -0.415", "Al -0.1 -0.415", "Al 0.1 0.415", "Al 0.6 0.415", "Al 0.9 0.416", "Al 1.4 0.516", "Al 1.7 0.416", "Al 2.2 0.515", "Al 2.5 0.518", "Al 3.0 0.516", "Al 3.2 0.519", "Al 3.7 0.517", "Al 4.0 0.519", "Al 4.5 0.516", "Al 4.8 0.518", "Al 5.3 0.516", "Al 5.6 0.517", "Al 6.1 0.517", "Al 6.3 0.517", "Al 6.8 0.517"]}, "bonds_and_charges": {"about": "An ion's neighbours are the counter-ions within 1.27 times the mean of its three shortest bonds.", "in_a_domain": {"Al": {"ions_by_number_of_neighbours": {"4": 2}, "shortest_mean_longest_bond_Å": [1.906, 1.927, 1.934], "least_and_most_Bader_charge": [2.5, 2.5]}, "N": {"least_and_most_Bader_charge": [-2.5, -2.5]}}, "within_2.9_Å_of_the_wall": {"Al": {"ions_by_number_of_neighbours": {"4": 14}, "shortest_mean_longest_bond_Å": [1.901, 1.925, 1.941], "least_and_most_Bader_charge": [2.49, 2.5]}, "N": {"least_and_most_Bader_charge": [-2.5, -2.49]}}, "the_same_at_the_top_of_the_step": {"Al": {"ions_by_number_of_neighbours": {"4": 15}, "shortest_mean_longest_bond_Å": [1.896, 1.93, 2.314], "least_and_most_Bader_charge": [2.49, 2.5]}, "N": {"least_and_most_Bader_charge": [-2.5, -2.48]}}}, "step": {"wall's_area_in_the_cell_Å2": 56.4, "images'_energies_meV": [0, 108, 277, 332, 269, 332, 292, 106, 0], "share_of_the_step's_dipole_by_formal_charges": [0.0, 0.11, 0.22, 0.33, 0.5, 0.67, 0.76, 0.89, 1.0], "furthest_move": "Al, by 0.59 Å", "order": "The cell's 2 moving rows go one after another.", "field_that_would_tilt_every_image_below_the_start_to_first_order_MV_per_cm": 20.0}}, "in_r²SCAN": {"lattice_Å": {"a": 3.231, "c": 4.855}, "tensile_stress_GPa": {"a": 16.4, "c": 0.0}, "change_of_polarisation_as_the_wall_passes_by_Berry_phases_µC_per_cm2": 232.7}, "in_PBEsol": {"lattice_Å": {"a": 3.237, "c": 4.843}, "tensile_stress_GPa": {"a": 15.1, "c": 0.0}, "change_of_polarisation_as_the_wall_passes_by_Berry_phases_µC_per_cm2": 227.6}, "band_edges": {"about": "On the k-mesh, with the potentials lined up in the middles of the domains.", "r²SCAN+rVV10": {"gap_of_a_single_domain_eV": 4.057, "gap_of_the_cell_with_walls_eV": 3.963, "shifts_of_its_valence_and_conduction_edges_eV": [0.07, -0.03]}, "HSE06": {"gap_of_a_single_domain_eV": 4.79, "gap_of_the_cell_with_walls_eV": 4.695, "shifts_of_its_valence_and_conduction_edges_eV": [0.07, -0.03]}}, "structure_in_r²SCAN+rVV10": {"about": "The atoms within 5.5 Å of the plane where the domains were joined, in Å.", "cell": [[4.846, 0.0, 0.0], [0.0, 11.638, 0.0], [0.0, 6.717, 27.211]], "atoms": ["Al -0.389 0.351 -5.314", "N 2.550 0.351 -5.316", "Al 2.032 2.142 -4.802", "N 0.127 2.142 -4.799", "Al -0.389 8.855 -4.539", "N 2.550 8.855 -4.541", "Al 2.031 -0.994 -4.029", "N 0.127 -0.993 -4.024", "Al -0.390 5.723 -3.767", "N 2.550 5.721 -3.766", "Al 2.031 7.510 -3.252", "N 0.126 7.512 -3.248", "Al -0.391 2.587 -2.986", "N 2.552 2.591 -2.992", "Al 2.031 4.378 -2.471", "N 0.128 4.377 -2.475", "Al -0.391 -0.544 -2.208", "N 2.553 -0.547 -2.219", "Al 2.050 1.239 -1.723", "N 0.115 1.241 -1.714", "Al -0.392 7.966 -1.433", "N 2.553 7.961 -1.442", "Al 2.050 9.745 -0.944", "N 0.116 9.748 -0.936", "Al -0.374 4.854 -0.678", "N 2.539 4.840 -0.677", "Al 2.049 6.611 -0.166", "N 0.117 6.622 -0.159", "Al 0.215 1.702 0.167", "N 2.148 1.691 0.159", "Al 2.639 3.459 0.679", "N -0.275 3.472 0.677", "Al 0.214 10.206 0.944", "N 2.149 10.203 0.937", "Al 2.657 0.347 1.434", "N -0.288 0.352 1.442", "Al 0.215 7.074 1.723", "N 2.150 7.072 1.715", "Al 2.656 8.857 2.209", "N -0.288 8.860 2.219", "Al 0.234 3.935 2.471", "N 2.136 3.935 2.475", "Al 2.655 5.726 2.986", "N -0.287 5.722 2.992", "Al 0.233 0.802 3.253", "N 2.138 0.801 3.248", "Al 2.655 2.590 3.767", "N -0.285 2.592 3.767", "Al 0.233 9.307 4.030", "N 2.138 9.305 4.025", "Al 2.654 11.096 4.540", "N -0.285 11.096 4.542", "Al 0.232 6.170 4.802", "N 2.138 6.170 4.799", "Al 2.654 7.962 5.315", "N -0.285 7.961 5.316"]}, "run_times": ["r²SCAN+rVV10 relaxation of the unit cell in our DFT code, with starts or steps proposed by the learned potential PET-MAD, and its Berry phases, 2 runs (4 atoms): 26 to 50 s each on 8 vCPUs (AMD EPYC).", "r²SCAN+rVV10 relaxations and elastic bands of a clean wall in our DFT code, with starts or steps proposed by the learned potential PET-MAD (140 atoms): 1,070 s on 8 vCPUs (AMD EPYC).", "r²SCAN+rVV10 single points in our DFT code, with a search for lower electronic states (140 atoms): 121 s on 8 vCPUs (AMD EPYC).", "LDA relaxation of the unit cell in our DFT code, with starts or steps proposed by the learned potential PET-MAD, and its Berry phases, 2 runs (4 atoms): 17 to 19 s each on 8 vCPUs (AMD EPYC).", "LDA single points in our DFT code, with a search for lower electronic states (140 atoms): 58 s on 8 vCPUs (AMD EPYC).", "HSE06 relaxation of the unit cell in our DFT code, with starts or steps proposed by the learned potential PET-MAD, 2 runs (4 atoms): 19 to 23 s each on 8 vCPUs (AMD EPYC).", "HSE06 single points in our DFT code, with a search for lower electronic states (140 atoms): 45 s on one H200.", "r²SCAN relaxation of the unit cell in our DFT code, with starts or steps proposed by the learned potential PET-MAD, and its Berry phases, 2 runs (4 atoms): 22 to 28 s each on 8 vCPUs (AMD EPYC).", "r²SCAN relaxations and elastic bands of a clean wall in our DFT code, with starts or steps proposed by the learned potential PET-MAD (140 atoms): 1,011 s on 8 vCPUs (AMD EPYC).", "r²SCAN single points in our DFT code, with a search for lower electronic states (140 atoms): 86 s on 8 vCPUs (AMD EPYC).", "PBEsol relaxation of the unit cell in our DFT code, with starts or steps proposed by the learned potential PET-MAD, and its Berry phases, 2 runs (4 atoms): 20 to 32 s each on 8 vCPUs (AMD EPYC).", "PBEsol relaxations and elastic bands of a clean wall in our DFT code, with starts or steps proposed by the learned potential PET-MAD (140 atoms): 736 s on 8 vCPUs (AMD EPYC).", "PBEsol single points in our DFT code, with a search for lower electronic states (140 atoms): 63 s on 8 vCPUs (AMD EPYC)."]}